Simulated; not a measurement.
{"material": "amorphous La₀.₉Si₀.₁O₁.₅₅ on Si", "family": "amorphous insulators on silicon, germanium and other cubic channels", "design": {"channel": "Si", "host": "La", "guest": "Si", "share": 0.1, "nitrogen": 0}, "what": "one cell of amorphous La₀.₉Si₀.₁O₁.₅₅", "formula": "La34O59Si4", "method": "Quenched from the melt with the learned potential PET-MAD, which also gave the vibrations, and relaxed with its cell in r²SCAN (our DFT code). The gap with vibrations is from one snapshot, so its difference from the gap at rest is noisy. A gap is at Γ. It passes over one filled level for every 20 anions, and up to as many empty ones that are spread over fewer than ten atoms. The optical permittivity is from r²SCAN in VASP.", "check_against_measurements": {"summary": "This method failed its check, against internal photoemission from one group on 12 channels and photoemission from seven groups on silicon. Between channels, a change in the insulator's conduction edge over the channel's valence edge was 0.68 eV off (root mean square), where 0.5 was allowed and predicting no change gives 0.70. A change of insulator was 0.69 eV off for electrons, against 0.64, and 0.87 for holes, against 0.92. Without silica, both were about twice as far off as predicting no change. Against internal photoemission, the conduction edges of insulators other than silica lay 0.5 eV too low on silicon, on average, and 0.5 eV too high on germanium. Barriers for holes were 0.7 eV too high on average, and Al₂O₃'s and HfO₂'s on silicon 0.9 to 2.3 eV too high. Nine of the alloy channels weren't compared, SiGe among them. The channel's gap, which the barrier for electrons subtracts, is unchecked, as are the density, the permittivity and the bonds.", "properties": {}}, "caveats": ["By our own rule, a cell is partly crystallised if its cations' strongest Bragg peak is over half a perfect crystal's. Glassy ones have 0.15 to 0.4 of it, and some lie between.", "The hybrid's gaps of these glasses can miss those of real films by about 2 eV either way. Silica's is 9.9 eV against a measured 8.9 (Afanas'ev and Stesmans, 2000)."], "quench_ps": 14.1, "partly_crystallised": false, "density_g_cm3": 5.866, "optical_permittivity_zz": 3.959, "gap_ev": {"r2scan": 3.863, "hse06": 4.859, "dielectric_dependent_pbe0": 5.617, "dielectric_dependent_pbe0_with_vibrations": 5.399}, "cations": {"La": {"anions_around": 6.5, "median_bond_angstrom": 2.471}, "Si": {"anions_around": 4.0, "median_bond_angstrom": 1.635}}, "largest_force_left_ev_angstrom": 0.062, "structure_from_learned_potential": {"lattice_angstrom": [[11.684, 0.0, 0.0], [0.0, 11.684, 0.0], [0.0, 0.0, 11.684]], "sites_fractional": [["La", 0.4136, 0.381, 0.8539], ["O", 0.3863, 0.1307, 0.4833], ["La", 0.2866, 0.1695, 0.662], ["O", 0.7458, 0.5819, 0.9074], ["O", 0.9338, 0.9973, 0.7275], ["O", 0.2651, 0.9866, 0.1078], ["La", 0.749, 0.9752, 0.6137], ["La", 0.3606, 0.4202, 0.2091], ["La", 0.925, 0.1095, 0.2749], ["La", 0.6104, 0.5918, 0.6346], ["La", 0.2967, 0.1228, 0.3018], ["La", 0.6029, 0.6484, 0.3208], ["La", 0.7982, 0.3877, 0.8658], ["O", 0.8699, 0.9971, 0.0968], ["O", 0.1023, 0.7349, 0.8641], ["O", 0.5774, 0.817, 0.9219], ["Si", 0.7471, 0.2466, 0.5636], ["O", 0.6022, 0.9121, 0.4946], ["La", 0.8284, 0.587, 0.1058], ["O", 0.9781, 0.2829, 0.8826], ["O", 0.5144, 0.9319, 0.1652], ["O", 0.3207, 0.923, 0.3681], ["O", 0.9587, 0.6421, 0.2638], ["O", 0.7237, 0.2067, 0.96], ["La", 0.1142, 0.3547, 0.4173], ["O", 0.7466, 0.6378, 0.4602], ["La", 0.8975, 0.098, 0.92], ["Si", 0.6434, 0.877, 0.8168], ["O", 0.4611, 0.7127, 0.6013], ["La", 0.4196, 0.907, 0.577], ["O", 0.1254, 0.284, 0.6106], ["O", 0.8179, 0.3924, 0.0669], ["O", 0.9585, 0.3398, 0.2856], ["O", 0.2551, 0.5101, 0.8577], ["O", 0.4025, 0.6339, 0.2819], ["La", 0.4043, 0.9365, 0.9475], ["O", 0.2376, 0.2686, 0.8323], ["O", 0.0915, 0.0057, 0.9179], ["O", 0.1598, 0.0209, 0.6012], ["Si", 0.0293, 0.5991, 0.5963], ["La", 0.1002, 0.4058, 0.7762], ["O", 0.6119, 0.3614, 0.8246], ["O", 0.0122, 0.9117, 0.2855], ["O", 0.1575, 0.683, 0.3766], ["La", 0.5431, 0.6166, 0.9758], ["O", 0.3176, 0.8952, 0.7784], ["O", 0.4246, 0.1328, 0.9113], ["La", 0.8727, 0.791, 0.3938], ["O", 0.7852, 0.1944, 0.6885], ["O", 0.1637, 0.5683, 0.6303], ["La", 0.1095, 0.8975, 0.7512], ["O", 0.8839, 0.7676, 0.0213], ["O", 0.7161, 0.791, 0.735], ["O", 0.5556, 0.9552, 0.7399], ["O", 0.3057, 0.4039, 0.4095], ["O", 0.0255, 0.1605, 0.1004], ["O", 0.6949, 0.479, 0.2588], ["La", 0.8264, 0.4506, 0.4057], ["O", 0.8624, 0.2526, 0.4837], ["O", 0.6536, 0.1551, 0.5148], ["O", 0.9961, 0.527, 0.9653], ["O", 0.515, 0.5229, 0.479], ["La", 0.711, 0.8824, 0.0898], ["O", 0.3576, 0.7283, 0.9973], ["La", 0.8945, 0.6956, 0.8357], ["La", 0.9918, 0.1304, 0.589], ["La", 0.4937, 0.3138, 0.4793], ["O", 0.6945, 0.3753, 0.5596], ["La", 0.351, 0.8151, 0.2004], ["La", 0.5987, 0.0243, 0.3344], ["O", 0.6537, 0.6846, 0.1272], ["La", 0.2076, 0.1525, 0.9973], ["O", 0.4401, 0.2874, 0.6724], ["La", 0.1723, 0.6146, 0.0006], ["O", 0.8887, 0.9849, 0.4769], ["La", 0.3243, 0.6068, 0.4723], ["O", 0.4768, 0.5736, 0.7885], ["O", 0.9504, 0.5462, 0.7038], ["La", 0.5981, 0.1642, 0.8156], ["O", 0.1448, 0.5165, 0.2094], ["O", 0.1139, 0.1503, 0.3838], ["O", 0.2354, 0.2797, 0.155], ["O", 0.1468, 0.7347, 0.1645], ["O", 0.9983, 0.7356, 0.5833], ["O", 0.4858, 0.4325, 0.0518], ["La", 0.1398, 0.885, 0.4461], ["O", 0.4717, 0.2579, 0.2735], ["O", 0.0002, 0.518, 0.4856], ["O", 0.7246, 0.8553, 0.2899], ["La", 0.3119, 0.6846, 0.7527], ["La", 0.6552, 0.298, 0.1391], ["La", 0.0189, 0.3559, 0.1018], ["O", 0.7251, 0.1488, 0.2501], ["Si", 0.099, 0.6402, 0.2593], ["O", 0.2526, 0.7878, 0.5766], ["O", 0.7263, 0.9742, 0.8725], ["La", 0.0407, 0.8955, 0.0885]]}, "structure_after_r2scan": {"lattice_angstrom": [[12.259, -0.213, -0.207], [-0.213, 11.419, 0.12], [-0.207, 0.12, 11.696]], "sites_fractional": [["La", 0.4262, 0.3733, 0.8553], ["O", 0.3723, 0.122, 0.4932], ["La", 0.2784, 0.1584, 0.6719], ["O", 0.7695, 0.6005, 0.9024], ["O", 0.9566, 0.9648, 0.7853], ["O", 0.3301, 0.0306, 0.1574], ["La", 0.7046, 0.9189, 0.5337], ["La", 0.3705, 0.4212, 0.213], ["La", 0.9151, 0.0628, 0.3227], ["La", 0.6177, 0.5974, 0.6201], ["La", 0.2593, 0.13, 0.3244], ["La", 0.6105, 0.7106, 0.3029], ["La", 0.8282, 0.4033, 0.8726], ["O", 0.9098, 0.0303, 0.127], ["O", 0.0586, 0.75, 0.9136], ["O", 0.5246, 0.7845, 0.8526], ["Si", 0.7324, 0.1968, 0.5317], ["O", 0.5275, 0.887, 0.3961], ["La", 0.8373, 0.6077, 0.1063], ["O", 0.9411, 0.2542, 0.7788], ["O", 0.5242, 0.8991, 0.1419], ["O", 0.2801, 0.9159, 0.3873], ["O", 0.9985, 0.6545, 0.2262], ["O", 0.7603, 0.1977, 0.9344], ["La", 0.105, 0.3746, 0.4579], ["O", 0.7134, 0.7209, 0.4917], ["La", 0.9306, 0.1035, 0.9307], ["Si", 0.6129, 0.8737, 0.791], ["O", 0.4691, 0.7117, 0.5858], ["La", 0.4113, 0.9157, 0.5445], ["O", 0.1195, 0.2633, 0.6229], ["O", 0.7949, 0.4095, 0.0821], ["O", 0.9649, 0.3714, 0.3095], ["O", 0.2674, 0.5234, 0.8561], ["O", 0.4107, 0.6403, 0.2843], ["La", 0.4413, 0.9533, 0.9603], ["O", 0.2566, 0.2724, 0.8348], ["O", 0.1114, 0.9995, 0.9823], ["O", 0.1381, 0.0094, 0.6291], ["Si", 0.9888, 0.5778, 0.614], ["La", 0.1006, 0.3799, 0.7964], ["O", 0.634, 0.3777, 0.8727], ["O", 0.0187, 0.8928, 0.316], ["O", 0.1649, 0.6543, 0.3866], ["La", 0.5921, 0.5944, 0.9537], ["O", 0.3046, 0.0302, 0.835], ["O", 0.5008, 0.1635, 0.9517], ["La", 0.8863, 0.7378, 0.3962], ["O", 0.7543, 0.1163, 0.646], ["O", 0.1065, 0.5146, 0.6208], ["La", 0.1529, 0.9015, 0.8125], ["O", 0.8647, 0.8061, 0.019], ["O", 0.7054, 0.8044, 0.7264], ["O", 0.5536, 0.96, 0.6951], ["O", 0.3003, 0.3944, 0.4274], ["O", 0.0686, 0.2404, 0.9826], ["O", 0.7718, 0.5919, 0.2981], ["La", 0.8088, 0.4145, 0.3809], ["O", 0.8471, 0.2105, 0.4651], ["O", 0.6372, 0.1244, 0.4571], ["O", 0.0201, 0.4849, 0.9754], ["O", 0.5251, 0.507, 0.4711], ["La", 0.7264, 0.9209, 0.0987], ["O", 0.3027, 0.7851, 0.929], ["La", 0.8873, 0.7513, 0.8191], ["La", 0.9679, 0.1093, 0.6314], ["La", 0.4889, 0.3002, 0.4917], ["O", 0.6891, 0.3281, 0.5497], ["La", 0.3514, 0.8354, 0.2285], ["La", 0.5384, 0.066, 0.2784], ["O", 0.6615, 0.6958, 0.1096], ["La", 0.2375, 0.1517, 0.0036], ["O", 0.4623, 0.2608, 0.6915], ["La", 0.1758, 0.6219, 0.9904], ["O", 0.8865, 0.9502, 0.5008], ["La", 0.3504, 0.595, 0.4641], ["O", 0.496, 0.5495, 0.7708], ["O", 0.9224, 0.5467, 0.7298], ["La", 0.6217, 0.1648, 0.7936], ["O", 0.1725, 0.5199, 0.1984], ["O", 0.0881, 0.1623, 0.3771], ["O", 0.2325, 0.2808, 0.1683], ["O", 0.185, 0.7435, 0.17], ["O", 0.9942, 0.7209, 0.5967], ["O", 0.4832, 0.439, 0.0539], ["La", 0.1233, 0.8586, 0.4954], ["O", 0.4685, 0.2629, 0.2866], ["O", 0.9243, 0.5271, 0.498], ["O", 0.7602, 0.8646, 0.2935], ["La", 0.3586, 0.6851, 0.7648], ["La", 0.6402, 0.279, 0.0669], ["La", 0.0469, 0.3593, 0.1337], ["O", 0.6852, 0.1143, 0.1855], ["Si", 0.1291, 0.6404, 0.2535], ["O", 0.2639, 0.8008, 0.6273], ["O", 0.6523, 0.9614, 0.8941], ["La", 0.0283, 0.8698, 0.1109]]}, "run_times": ["r²SCAN and HSE06 on the channel's crystal in our DFT code (8 atoms): 26 s on 16 vCPUs (Intel Xeon).", "melt, quench and vibrations of the glass with PET-MAD, 6 runs (97 atoms): 786 to 857 s each on 4 vCPUs (Intel Xeon).", "r²SCAN relaxation of the glass in our DFT code, 6 runs (97 atoms): 129 to 767 s each on 16 vCPUs (AMD EPYC, Intel Xeon).", "levels of the glass in our DFT code, once with HSE06 and twice with dielectric-dependent PBE0, 6 runs (97 atoms): 252 to 488 s each on 16 vCPUs (AMD EPYC, Intel Xeon).", "melt and quench of the insulator on the channel with PET-MAD, 10 runs (206 atoms): 1,014 to 1,780 s each on 16 vCPUs (AMD EPYC).", "r²SCAN relaxation of the stack in our DFT code, 10 runs (206 atoms): 138 to 245 s each on 16 vCPUs (AMD EPYC, Intel Xeon)."]}